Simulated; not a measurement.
{"formula": "RaFe2P2", "space_group": "I4/mmm", "property": "band gap", "method": {"name": "HSE06, without phonons or spin–orbit coupling", "program": "dft", "known_error": "In our tests on 44 magnetic insulators of 3d metals, HSE06 missed the measured gap, mostly an edge of absorption, by 0.7 eV on average, and was usually too wide."}, "notes": ["Whether the gap is direct is judged in the zone of the magnetic cell, which is twice as large as the crystal's primitive cell and folds its bands.", "HSE06 can open a false gap in a magnetic chalcogenide, pnictide or intermetallic compound of V, Cr, Fe, Co or Ni that is really a metal, or make a real gap far too wide: in one of our tests three times the measured one.", "HSE06 with spin–orbit coupling isn't set up here for magnets.", "Spin–orbit coupling, which is left out, may change this gap.", "The remaining notes are on the crystal's structure and ground state.", "Nearly all the compounds of Ra from which the hull is built are copies of like elements' compounds, so a missing competing phase is likelier than usual.", "In square sheets of Fe in tetrahedra, r²SCAN gives moments that are too large, and often a gap. Real crystals with such sheets are mostly metals, with smaller moments or, as in FeSe and LiFeAs, no magnetic order.", "r²SCAN can give a metal moments that are too large, or that the real one lacks, and can choose the wrong order."], "caution": "The crystal's structure or ground state is in some doubt; see the notes after the results.", "structure": {"cell": {"a": 3.939, "c": 13.041}, "sites": [["Ra", "2a", 0, 0, 0], ["Fe", "4d", 0, 0.5, 0.25], ["P", "4e", 0, 0, 0.3443]], "relaxed_in": "r²SCAN", "starting_structure": "a guess, made by putting other elements into another crystal's structure, with its cell estimated from like compounds, by learned potentials and a fit to DFT's volumes"}, "values": {"band_gap_eV": 0.11, "gap_type": "indirect", "least_direct_gap_eV": 0.41, "band_gap_with_spin_orbit_eV": null}, "ground_state": {"method": "r²SCAN", "program": "dft", "energy_above_hull_meV_per_atom": 0, "band_gap_eV": 0.0, "band_gap_with_spin_orbit_eV": 0.0, "magnetic_order": "antiferromagnetic"}, "notes_on_the_results": {"notes": ["The remaining notes are on the crystal's structure and ground state.", "In its magnetic order, a distortion strains the crystal by up to 1.8%, which is averaged out in the structure that is given."]}, "run_times": {"this_property": ["HSE06 single point with band energies, 2 runs (10 atoms, 90 k-points, spin-polarised): 38 s (bands at 6 k-points) and 48 s (bands at 4 k-points) on 32 vCPUs (Intel Xeon).", "HSE06 single point (10 atoms, 90 k-points, spin-polarised): 46 s on 16 vCPUs (Intel Xeon).", "Together these used 58 vCPU-minutes."]}}